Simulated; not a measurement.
{"material": "amorphous Ta₆₇Ba₃₃ oxide", "nominal_atomic_percent": {"Ba": 10.98, "O": 66.72, "Ta": 22.3}, "how_its_cells_were_made": "The learned potential PET-MAD-S 1.6 cooled 6 melts of about 99 atoms (starting temperature 4200 to 4500 K) at 91 to 99 K/ps, with its pressure corrected to DFT's, to 45% of their starting temperature, and then to 300 K in a few ps. VASP, in r²SCAN+rVV10 without spin, then relaxed each glass's atoms and volume at 0 K. Springs kept the hot anions from pairing. So fast a quench leaves more disorder than a real glass has, and the composition may really crystallise or unmix.", "cells": 6, "density": {"method": "The volume that VASP's r²SCAN+rVV10 gave after the learned potential's quench.", "known_error": "It was 4% from the measured density (root mean square) in 45 oxide glasses and dense films.", "g_per_cm3": 6.88}, "thermal_conductivity": {"method": "Calculated by the harmonic theory of Allen and Feldman, in r²SCAN+rVV10 without spin, by our plane-wave PAW DFT code. That relaxed each cell's atoms again at its volume, to 0.003 eV/Å, and found its force constants by perturbation theory, at 500 eV and Γ. They were interpolated to 4×4×4 wavevectors, with the long-ranged forces of the Born charges. A mode's diffusivity sums its couplings to the others by the heat flux, and we gave that sum's delta function a Gaussian's standard deviation of 0.94 to 1 meV, which is four spacings of the lower half of the modes. The modes have Bose–Einstein statistics, and the structure is frozen at every temperature. Anharmonicity, the long free paths of sound waves, any electrons' heat and a film's interfaces are left out.", "known_error": "It usually reads low, and it failed its check on films. For about 55 bulk oxide glasses at room temperature, it gave a median 0.8 of the measured value, and 0.65 to 1.1 for eight in ten. About a quarter of those were measured as diffusivities, which we multiplied by our own heat capacities. For 19 oxide and nitride films the median was 0.8 too, but that range was 0.5 to 1.6, and it predicted the changes between one laboratory's films no better than assuming none. In–Zn and In–Ga–Zn oxides read 0.45 to 0.75, and no oxide of Hf or Zr could be checked. Other temperatures are nearly unchecked, and the cold values can be much lower still, as Si₃N₄'s was at 100 K.", "numerical_tests": "In tests on three to fourteen oxide cells each, other k-points, a higher cutoff or HSE06 moved the value at 300 K by under 2%. Twice the atoms moved Al₂O₃'s by 2%, and SiO₂'s by −1 ± 8%. VASP's force constants, with our own sum, agreed within 3% in two cells.", "cautions": ["Some of these results are doubtful; see the notes after them."], "at_300_k_w_per_m_k": 0.498, "its_standard_error_over_the_cells": 0.02, "by_cell_at_300_k_w_per_m_k": {"1": 0.456, "2": 0.477, "3": 0.55, "4": 0.455, "5": 0.507, "6": 0.545}, "thermal_diffusivity_at_300_k_mm2_per_s": 0.251, "by_temperature_w_per_m_k": {"100 K": 0.293, "150 K": 0.37, "200 K": 0.426, "250 K": 0.468, "300 K": 0.498, "400 K": 0.539, "500 K": 0.562, "600 K": 0.576}, "notes_on_the_results": {"cautions": ["In cells 2, 5 and 6, some interpolated modes away from Γ are imaginary, and are left out."]}}, "minimum_thermal_conductivity": {"method": "Cahill and Pohl's formula, for comparison, with the speeds of sound from Voigt's averages of VASP's r²SCAN+rVV10 elastic constants. For those a learned potential proposed how the ions follow a strain.", "known_error": "For about 75 oxides and nitrides, the value at 300 K was a median 1.0 times the measured one, and 0.7 to 1.6 for eight in ten. Such cells' Young's moduli average about a fifth under the measured ones, so the speeds are probably a tenth low.", "longitudinal_and_transverse_speeds_km_per_s": [3.61, 1.85], "at_300_k_w_per_m_k": 0.61, "at_high_temperature_w_per_m_k": 0.64}, "thermodynamics": {"method": "Our harmonic sums over the same r²SCAN+rVV10 modes of our DFT code, at constant volume.", "known_error": "They weren't checked against measurements. They leave out anharmonicity, expansion, the glass transition and the configurational entropy.", "heat_capacity_j_per_g_k": {"100 K": 0.143, "150 K": 0.196, "200 K": 0.236, "250 K": 0.266, "300 K": 0.289, "400 K": 0.319, "500 K": 0.337, "600 K": 0.348}, "vibrational_entropy_at_300_k_j_per_k_and_mole_of_atoms": 23.5, "zero_point_energy_mev_per_atom": 65.2}, "vibrations": {"method": "Our sums over the same harmonic r²SCAN+rVV10 modes and Allen–Feldman diffusivities of our DFT code, with the cells pooled. A participation ratio is 1 where all atoms share a mode's energy equally.", "known_error": "They weren't checked against measurements. In four cells of various glasses, VASP's wavenumbers agreed within about 5 cm⁻¹ (root mean square). So small a cell describes the lowest band poorly, and overstates a localised mode's participation ratio.", "columns": ["per cent of the modes", "their mean diffusivity in mm²/s", "per cent of the conductivity at 300 K", "their mean participation ratio at Γ", "per cent of the infrared intensity at Γ, by the Born charges of every cell"], "by_wavenumber_per_cm": {"0 to 50": [4.5, 0.548, 12.7, 0.24, 0.2], "50 to 100": [12.1, 0.353, 22.0, 0.23, 1.0], "100 to 150": [11.0, 0.262, 14.6, 0.29, 2.5], "150 to 200": [8.7, 0.186, 7.9, 0.35, 2.3], "200 to 250": [7.7, 0.193, 7.0, 0.34, 3.7], "250 to 300": [7.7, 0.22, 7.6, 0.32, 8.0], "300 to 350": [6.3, 0.221, 6.0, 0.29, 8.4], "350 to 400": [5.9, 0.212, 5.0, 0.27, 7.6], "400 to 450": [5.1, 0.18, 3.4, 0.21, 6.0], "450 to 500": [4.7, 0.144, 2.3, 0.17, 5.6], "500 to 550": [3.2, 0.169, 1.7, 0.14, 8.5], "550 to 600": [3.3, 0.174, 1.6, 0.13, 9.9], "600 to 650": [3.7, 0.203, 1.9, 0.14, 8.9], "650 to 700": [3.9, 0.216, 2.0, 0.17, 11.2], "700 to 750": [2.8, 0.288, 1.7, 0.18, 7.0], "750 to 800": [2.2, 0.303, 1.2, 0.19, 4.2], "800 to 850": [2.5, 0.161, 0.7, 0.15, 2.1], "850 to 900": [2.8, 0.109, 0.4, 0.11, 1.8], "900 to 950": [1.8, 0.069, 0.2, 0.09, 0.9], "950 to 1000": [0.1, 0.022, 0.0, 0.03, 0.1]}}, "dielectric_response": {"method": "Perturbation theory in r²SCAN+rVV10 by our DFT code, on a shifted 2×2×2 mesh, with the ions' part from the harmonic modes at Γ. One soft mode can dominate that part in a cell, so these are medians over every cell.", "known_error": "These weren't themselves checked against measurements. In 356 oxide cells both constants were a median 2% above those of a method in VASP, whose static constant erred by about 25% against measured oxides. That one was 1.6 to 1.8 times too high for five of nine films with much La or Zr, and only 0.4 to 0.6 of the four highest measured constants, those of Nb₂O₅, SrTa₂O₆, LaLuO₃ and a bismuth borate.", "electronic_dielectric_constant": 3.71, "static_dielectric_constant": 15.4, "mean_born_charges_e": {"Ba": 2.86, "O": -2.26, "Ta": 5.34}}, "run_times": ["r²SCAN+rVV10 relaxation, perturbation theory with a field and Allen–Feldman sums in our DFT code, 6 runs (97 to 99 atoms): 596 to 771 s each on 16 vCPUs (AMD EPYC)."]}